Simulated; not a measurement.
{"material": "Si₀.₅Ge₀.₅/Si₀.₃₇₅Ge₀.₆₂₅ on Si₀.₅Ge₀.₅(110)", "family": "junctions of silicon, germanium and tin", "design": {"substrate": "Si0.5Ge0.5", "face": "110", "first": "Si0.5Ge0.5", "second": "Si0.375Ge0.625"}, "junction": "Si₀.₅Ge₀.₅/Si₀.₃₇₅Ge₀.₆₂₅ on Si₀.₅Ge₀.₅(110)", "substrate": "Si0.5Ge0.5", "face": "110", "method": "VASP. Each layer is strained to the substrate's lattice and relaxed in r²SCAN+rVV10. Its band edges are HSE06's, plus the shift that spin–orbit coupling gives the valence edge in r²SCAN. A superlattice of the two, relaxed in r²SCAN, lines them up. An alloy's conduction edge is the centre of its lowest unfolded valley. Its valence edge comes from the centre of its cell's three top levels, split again by the standard three-band formula, with its parents' calculated splitting under this strain and the cell's own strength of spin–orbit coupling.", "check_against_measurements": {"summary": "Against 19 measured junctions on (001), the barrier for holes missed by 0.10 eV on average, which passed narrowly. Most were measured by only one laboratory each, 17 have pure silicon as one side, and only three differ in tin, by up to 10%. The four barriers for electrons all join silicon to alloys with at most 35% germanium, so those in germanium-rich or tin alloys are unchecked, as are junctions of germanium with its tin alloys, the (110) face and the gaps.", "properties": {"barrier for holes": {"bar": "met", "least_change_taken_as_resolved": "0.2 eV"}, "barrier for electrons": {"bar": "missed, with only four measured junctions against the six needed, though those were 0.05 eV off on average", "least_change_taken_as_resolved": "0.2 eV"}}}, "limits": "The atoms are at rest and the interfaces abrupt. Each layer is taken as coherent and uniform, whether or not it could be grown so. This method's gaps are mostly too small, by up to about 0.3 eV in cubic III–V compounds, 0.5 in cubic II–VI ones and 0.9 in ZnO, so it can close a narrow gap that is really open. Against the centre of the top levels in cells of 256 atoms, in r²SCAN without spin–orbit coupling, an alloy's valence edge was mostly within 0.04 eV, but up to 0.12 too low in alloys of very unlike anions, whose highest, partly localised level lay up to 0.18 above it. The small cell also mixes the valleys, so the conduction edge can lie 0.3 eV above the cell's lowest level, and is then uncertain by about 0.1.", "definition": "A barrier is the step in energy that a carrier meets in passing from the first layer into the second, as the mean of the superlattice's two interfaces. For electrons it is the second layer's conduction edge less the first's, and for holes the first layer's valence edge less the second's.", "barriers_eV": {"HSE06": {"electrons": 0.048, "holes": -0.132}, "HSE06 with spin–orbit coupling": {"electrons": 0.048, "holes": -0.138}}, "alignment_as_calculated": "of type II, with electrons in the first layer and holes in the second, whose edges lie 0.85 eV apart, though its smaller barrier is near enough to zero for the method's error to change the type", "first_layer": {"material": "Si0.5Ge0.5", "cell": "one special quasirandom structure of 32 atoms", "unstrained_a_by_Vegards_law_A": 5.541, "mean_strain_in_plane_percent": 0.0, "strain_along_growth_axis_percent": -0.19, "mean_tensile_stress_in_plane_GPa": 0.3, "mean_bond_lengths_A": {"Ge–Ge": 2.439, "Si–Ge": 2.397, "Si–Si": 2.359}, "band_gap_eV": {"HSE06": 1.05, "HSE06 with spin–orbit coupling": 0.991}, "HSE06_valleys_above_conduction_edge_eV": {"Δ": [0.02, 0.02, 0.0], "X": [0.17, 0.17, 0.13], "L": [0.42, 0.42, 0.44, 0.44], "Γ": [1.46]}, "splitting_of_top_two_valence_bands_from_its_parents_under_this_strain_eV": 0.0, "small_cells_own_highest_level_above_the_valence_edge_eV": 0.014, "structure_before_relaxing": {"cell_A": [[7.836, 0.0, 0.0], [0.0, 11.082, 0.0], [0.0, 0.0, 7.836]], "symbols": ["Ge", "Si", "Ge", "Ge", "Ge", "Si", "Si", "Si", "Ge", "Ge", "Si", "Ge", "Ge", "Ge", "Ge", "Si", "Si", "Si", "Si", "Ge", "Si", "Si", "Ge", "Si", "Si", "Ge", "Ge", "Ge", "Si", "Ge", "Si", "Si"], "positions_A": [[0.0, 0.0, 0.98], [0.0, 1.385, 2.939], [1.959, 2.77, 2.939], [1.959, 4.156, 0.98], [0.0, 0.0, 4.898], [0.0, 1.385, 6.857], [1.959, 2.77, 6.857], [1.959, 4.156, 4.898], [0.0, 5.541, 0.98], [0.0, 6.926, 2.939], [1.959, 8.312, 2.939], [1.959, 9.697, 0.98], [0.0, 5.541, 4.898], [0.0, 6.926, 6.857], [1.959, 8.312, 6.857], [1.959, 9.697, 4.898], [3.918, 0.0, 0.98], [3.918, 1.385, 2.939], [5.877, 2.77, 2.939], [5.877, 4.156, 0.98], [3.918, 0.0, 4.898], [3.918, 1.385, 6.857], [5.877, 2.77, 6.857], [5.877, 4.156, 4.898], [3.918, 5.541, 0.98], [3.918, 6.926, 2.939], [5.877, 8.312, 2.939], [5.877, 9.697, 0.98], [3.918, 5.541, 4.898], [3.918, 6.926, 6.857], [5.877, 8.312, 6.857], [5.877, 9.697, 4.898]]}, "structure_after_relaxing": {"cell_A": [[7.836, 0.0, 0.0], [0.0, 11.082, 0.0], [0.0, 0.0, 7.821]], "symbols": ["Ge", "Si", "Ge", "Ge", "Ge", "Si", "Si", "Si", "Ge", "Ge", "Si", "Ge", "Ge", "Ge", "Ge", "Si", "Si", "Si", "Si", "Ge", "Si", "Si", "Ge", "Si", "Si", "Ge", "Ge", "Ge", "Si", "Ge", "Si", "Si"], "positions_A": [[0.0, 0.056, 0.978], [-0.028, 1.412, 2.95], [1.974, 2.743, 2.963], [1.99, 4.135, 0.947], [-0.0, -0.003, 4.888], [0.028, 1.412, 6.826], [1.974, 2.744, 6.813], [1.989, 4.134, 4.916], [-0.0, 5.544, 0.978], [0.031, 6.956, 2.951], [1.977, 8.337, 2.963], [1.99, 9.72, 1.009], [0.0, 5.485, 4.888], [-0.031, 6.956, 6.825], [1.976, 8.337, 6.814], [1.989, 9.718, 4.86], [3.918, 0.052, 0.978], [3.946, 1.359, 2.947], [5.862, 2.744, 2.964], [5.846, 4.135, 1.008], [3.918, -0.002, 4.888], [3.89, 1.359, 6.829], [5.862, 2.743, 6.813], [5.847, 4.134, 4.86], [3.918, 5.541, 0.978], [3.887, 6.897, 2.948], [5.86, 8.337, 2.963], [5.846, 9.72, 0.946], [3.918, 5.487, 4.888], [3.949, 6.897, 6.828], [5.859, 8.337, 6.813], [5.847, 9.718, 4.916]]}}, "second_layer": {"material": "Si0.375Ge0.625", "cell": "one special quasirandom structure of 32 atoms", "unstrained_a_by_Vegards_law_A": 5.568, "mean_strain_in_plane_percent": -0.48, "strain_along_growth_axis_percent": 0.04, "mean_tensile_stress_in_plane_GPa": -0.7, "mean_bond_lengths_A": {"Ge–Ge": 2.433, "Si–Ge": 2.393, "Si–Si": 2.36}, "band_gap_eV": {"HSE06": 0.966, "HSE06 with spin–orbit coupling": 0.902}, "HSE06_valleys_above_conduction_edge_eV": {"Δ": [0.06, 0.06, 0.0], "X": [0.18, 0.17, 0.11], "L": [0.37, 0.34, 0.3, 0.32], "Γ": [1.19]}, "splitting_of_top_two_valence_bands_from_its_parents_under_this_strain_eV": 0.04, "small_cells_own_highest_level_above_the_valence_edge_eV": -0.005, "structure_before_relaxing": {"cell_A": [[7.836, 0.0, 0.0], [0.0, 11.082, 0.0], [0.0, 0.0, 7.897]], "symbols": ["Si", "Ge", "Ge", "Ge", "Si", "Si", "Si", "Ge", "Ge", "Ge", "Si", "Ge", "Ge", "Ge", "Ge", "Si", "Si", "Ge", "Si", "Ge", "Si", "Ge", "Ge", "Si", "Ge", "Ge", "Ge", "Ge", "Ge", "Si", "Ge", "Si"], "positions_A": [[0.0, 0.0, 0.987], [0.0, 1.385, 2.962], [1.959, 2.77, 2.962], [1.959, 4.156, 0.987], [0.0, 0.0, 4.936], [0.0, 1.385, 6.91], [1.959, 2.77, 6.91], [1.959, 4.156, 4.936], [0.0, 5.541, 0.987], [0.0, 6.926, 2.962], [1.959, 8.312, 2.962], [1.959, 9.697, 0.987], [0.0, 5.541, 4.936], [0.0, 6.926, 6.91], [1.959, 8.312, 6.91], [1.959, 9.697, 4.936], [3.918, 0.0, 0.987], [3.918, 1.385, 2.962], [5.877, 2.77, 2.962], [5.877, 4.156, 0.987], [3.918, 0.0, 4.936], [3.918, 1.385, 6.91], [5.877, 2.77, 6.91], [5.877, 4.156, 4.936], [3.918, 5.541, 0.987], [3.918, 6.926, 2.962], [5.877, 8.312, 2.962], [5.877, 9.697, 0.987], [3.918, 5.541, 4.936], [3.918, 6.926, 6.91], [5.877, 8.312, 6.91], [5.877, 9.697, 4.936]]}, "structure_after_relaxing": {"cell_A": [[7.836, 0.0, 0.0], [0.0, 11.082, 0.0], [0.0, 0.0, 7.878]], "symbols": ["Si", "Ge", "Ge", "Ge", "Si", "Si", "Si", "Ge", "Ge", "Ge", "Si", "Ge", "Ge", "Ge", "Ge", "Si", "Si", "Ge", "Si", "Ge", "Si", "Ge", "Ge", "Si", "Ge", "Ge", "Ge", "Ge", "Ge", "Si", "Ge", "Si"], "positions_A": [[0.001, 0.028, 0.96], [-0.03, 1.357, 2.964], [1.963, 2.75, 2.957], [1.959, 4.121, 0.948], [0.004, -0.018, 4.948], [0.024, 1.35, 6.883], [1.934, 2.72, 6.888], [1.959, 4.12, 4.958], [0.003, 5.55, 0.989], [0.028, 6.959, 2.968], [1.957, 8.358, 2.984], [1.96, 9.722, 1.007], [-0.024, 5.514, 4.92], [-0.009, 6.937, 6.881], [1.986, 8.33, 6.862], [1.96, 9.722, 4.903], [3.919, 0.013, 0.988], [3.949, 1.355, 2.965], [5.873, 2.769, 2.982], [5.875, 4.128, 1.008], [3.915, -0.033, 4.92], [3.892, 1.349, 6.883], [5.903, 2.743, 6.864], [5.876, 4.125, 4.903], [3.914, 5.567, 0.958], [3.892, 6.958, 2.967], [5.881, 8.364, 2.981], [5.878, 9.744, 0.973], [3.941, 5.531, 4.95], [3.925, 6.936, 6.88], [5.849, 8.337, 6.865], [5.877, 9.743, 4.934]]}}, "superlattice_before_relaxing": {"cell_A": [[7.836, 0.0, 0.0], [0.0, 11.082, 0.0], [0.0, 0.0, 31.397]], "symbols": ["Ge", "Si", "Ge", "Ge", "Ge", "Si", "Si", "Si", "Ge", "Ge", "Si", "Ge", "Ge", "Ge", "Ge", "Si", "Si", "Si", "Si", "Ge", "Si", "Si", "Ge", "Si", "Si", "Ge", "Ge", "Ge", "Si", "Ge", "Si", "Si", "Ge", "Si", "Ge", "Ge", "Ge", "Si", "Si", "Si", "Ge", "Ge", "Si", "Ge", "Ge", "Ge", "Ge", "Si", "Si", "Si", "Si", "Ge", "Si", "Si", "Ge", "Si", "Si", "Ge", "Ge", "Ge", "Si", "Ge", "Si", "Si", "Si", "Ge", "Ge", "Ge", "Si", "Si", "Si", "Ge", "Ge", "Ge", "Si", "Ge", "Ge", "Ge", "Ge", "Si", "Si", "Ge", "Si", "Ge", "Si", "Ge", "Ge", "Si", "Ge", "Ge", "Ge", "Ge", "Ge", "Si", "Ge", "Si", "Si", "Ge", "Ge", "Ge", "Si", "Si", "Si", "Ge", "Ge", "Ge", "Si", "Ge", "Ge", "Ge", "Ge", "Si", "Si", "Ge", "Si", "Ge", "Si", "Ge", "Ge", "Si", "Ge", "Ge", "Ge", "Ge", "Ge", "Si", "Ge", "Si"], "positions_A": [[0.0, 0.056, 0.978], [7.808, 1.412, 2.95], [1.974, 2.743, 2.963], [1.99, 4.135, 0.947], [0.0, 11.079, 4.888], [0.028, 1.412, 6.826], [1.974, 2.744, 6.813], [1.989, 4.134, 4.916], [7.836, 5.544, 0.978], [0.031, 6.956, 2.951], [1.977, 8.337, 2.963], [1.99, 9.72, 1.009], [0.0, 5.485, 4.888], [7.805, 6.956, 6.825], [1.976, 8.337, 6.814], [1.989, 9.718, 4.86], [3.918, 0.052, 0.978], [3.946, 1.359, 2.947], [5.862, 2.744, 2.964], [5.846, 4.135, 1.008], [3.918, 11.08, 4.888], [3.89, 1.359, 6.829], [5.862, 2.743, 6.813], [5.847, 4.134, 4.86], [3.918, 5.541, 0.978], [3.887, 6.897, 2.948], [5.86, 8.337, 2.963], [5.846, 9.72, 0.946], [3.918, 5.487, 4.888], [3.949, 6.897, 6.828], [5.859, 8.337, 6.813], [5.847, 9.718, 4.916], [0.0, 0.056, 8.799], [7.808, 1.412, 10.771], [1.974, 2.743, 10.784], [1.99, 4.135, 8.768], [0.0, 11.079, 12.709], [0.028, 1.412, 14.647], [1.974, 2.744, 14.634], [1.989, 4.134, 12.737], [7.836, 5.544, 8.799], [0.031, 6.956, 10.772], [1.977, 8.337, 10.784], [1.99, 9.72, 8.83], [0.0, 5.485, 12.709], [7.805, 6.956, 14.646], [1.976, 8.337, 14.635], [1.989, 9.718, 12.681], [3.918, 0.052, 8.799], [3.946, 1.359, 10.768], [5.862, 2.744, 10.784], [5.846, 4.135, 8.829], [3.918, 11.08, 12.709], [3.89, 1.359, 14.65], [5.862, 2.743, 14.634], [5.847, 4.134, 12.681], [3.918, 5.541, 8.799], [3.887, 6.897, 10.769], [5.86, 8.337, 10.783], [5.846, 9.72, 8.767], [3.918, 5.487, 12.709], [3.949, 6.897, 14.649], [5.859, 8.337, 14.634], [5.847, 9.718, 12.737], [0.001, 0.028, 16.602], [7.806, 1.357, 18.606], [1.963, 2.75, 18.599], [1.959, 4.121, 16.59], [0.004, 11.064, 20.59], [0.024, 1.35, 22.524], [1.934, 2.72, 22.53], [1.959, 4.12, 20.6], [0.003, 5.55, 16.631], [0.028, 6.959, 18.609], [1.957, 8.358, 18.626], [1.96, 9.722, 16.649], [7.813, 5.514, 20.561], [7.828, 6.937, 22.523], [1.986, 8.33, 22.504], [1.96, 9.722, 20.544], [3.919, 0.013, 16.63], [3.949, 1.355, 18.607], [5.873, 2.769, 18.624], [5.875, 4.128, 16.649], [3.915, 11.049, 20.562], [3.892, 1.349, 22.525], [5.903, 2.743, 22.506], [5.876, 4.125, 20.545], [3.914, 5.567, 16.6], [3.892, 6.958, 18.609], [5.881, 8.364, 18.622], [5.878, 9.744, 16.615], [3.941, 5.531, 20.592], [3.925, 6.936, 22.522], [5.849, 8.337, 22.507], [5.877, 9.743, 20.576], [0.001, 0.028, 24.48], [7.806, 1.357, 26.484], [1.963, 2.75, 26.476], [1.959, 4.121, 24.468], [0.004, 11.064, 28.467], [0.024, 1.35, 30.402], [1.934, 2.72, 30.407], [1.959, 4.12, 28.477], [0.003, 5.55, 24.509], [0.028, 6.959, 26.487], [1.957, 8.358, 26.503], [1.96, 9.722, 24.527], [7.813, 5.514, 28.439], [7.828, 6.937, 30.401], [1.986, 8.33, 30.381], [1.96, 9.722, 28.422], [3.919, 0.013, 24.508], [3.949, 1.355, 26.485], [5.873, 2.769, 26.502], [5.875, 4.128, 24.527], [3.915, 11.049, 28.44], [3.892, 1.349, 30.402], [5.903, 2.743, 30.384], [5.876, 4.125, 28.422], [3.914, 5.567, 24.478], [3.892, 6.958, 26.486], [5.881, 8.364, 26.5], [5.878, 9.744, 24.492], [3.941, 5.531, 28.469], [3.925, 6.936, 30.4], [5.849, 8.337, 30.384], [5.877, 9.743, 28.454]]}, "superlattice_after_relaxing": {"cell_A": [[7.836, 0.0, 0.0], [0.0, 11.082, 0.0], [0.0, 0.0, 31.397]], "symbols": ["Ge", "Si", "Ge", "Ge", "Ge", "Si", "Si", "Si", "Ge", "Ge", "Si", "Ge", "Ge", "Ge", "Ge", "Si", "Si", "Si", "Si", "Ge", "Si", "Si", "Ge", "Si", "Si", "Ge", "Ge", "Ge", "Si", "Ge", "Si", "Si", "Ge", "Si", "Ge", "Ge", "Ge", "Si", "Si", "Si", "Ge", "Ge", "Si", "Ge", "Ge", "Ge", "Ge", "Si", "Si", "Si", "Si", "Ge", "Si", "Si", "Ge", "Si", "Si", "Ge", "Ge", "Ge", "Si", "Ge", "Si", "Si", "Si", "Ge", "Ge", "Ge", "Si", "Si", "Si", "Ge", "Ge", "Ge", "Si", "Ge", "Ge", "Ge", "Ge", "Si", "Si", "Ge", "Si", "Ge", "Si", "Ge", "Ge", "Si", "Ge", "Ge", "Ge", "Ge", "Ge", "Si", "Ge", "Si", "Si", "Ge", "Ge", "Ge", "Si", "Si", "Si", "Ge", "Ge", "Ge", "Si", "Ge", "Ge", "Ge", "Ge", "Si", "Si", "Ge", "Si", "Ge", "Si", "Ge", "Ge", "Si", "Ge", "Ge", "Ge", "Ge", "Ge", "Si", "Ge", "Si"], "positions_A": [[0.003, 0.051, 0.976], [7.811, 1.418, 2.943], [1.976, 2.746, 2.971], [1.988, 4.128, 0.949], [-0.001, 11.081, 4.883], [0.028, 1.408, 6.828], [1.974, 2.738, 6.817], [1.989, 4.13, 4.924], [7.84, 5.538, 0.984], [0.032, 6.951, 2.958], [1.977, 8.33, 2.967], [1.989, 9.709, 1.011], [-0.0, 5.479, 4.894], [7.804, 6.956, 6.828], [1.975, 8.337, 6.814], [1.99, 9.719, 4.86], [3.916, 0.035, 1.021], [3.944, 1.362, 2.966], [5.859, 2.745, 2.954], [5.847, 4.138, 0.992], [3.919, 11.08, 4.9], [3.89, 1.357, 6.837], [5.863, 2.739, 6.814], [5.847, 4.128, 4.858], [3.913, 5.549, 0.947], [3.885, 6.886, 2.941], [5.86, 8.325, 2.982], [5.848, 9.732, 0.994], [3.918, 5.482, 4.885], [3.949, 6.897, 6.823], [5.859, 8.338, 6.819], [5.846, 9.718, 4.925], [-0.0, 0.054, 8.803], [7.808, 1.415, 10.774], [1.975, 2.742, 10.784], [1.99, 4.133, 8.768], [-0.0, 11.082, 12.711], [0.029, 1.387, 14.676], [1.967, 2.733, 14.637], [1.987, 4.125, 12.74], [7.836, 5.542, 8.8], [0.031, 6.953, 10.774], [1.978, 8.335, 10.787], [1.99, 9.718, 8.832], [0.0, 5.477, 12.709], [7.805, 6.954, 14.64], [1.968, 8.344, 14.631], [1.987, 9.724, 12.679], [3.918, 0.049, 8.803], [3.946, 1.36, 10.767], [5.861, 2.743, 10.788], [5.846, 4.133, 8.83], [3.918, 11.083, 12.704], [3.889, 1.36, 14.643], [5.869, 2.732, 14.649], [5.849, 4.125, 12.692], [3.918, 5.538, 8.793], [3.887, 6.891, 10.765], [5.86, 8.333, 10.785], [5.846, 9.719, 8.772], [3.918, 5.48, 12.707], [3.949, 6.923, 14.619], [5.868, 8.343, 14.62], [5.848, 9.724, 12.729], [-0.002, 0.034, 16.603], [7.803, 1.35, 18.614], [1.96, 2.745, 18.59], [1.961, 4.126, 16.587], [0.005, 11.064, 20.595], [0.025, 1.353, 22.523], [1.934, 2.723, 22.525], [1.959, 4.12, 20.592], [-0.001, 5.557, 16.624], [0.027, 6.966, 18.603], [1.957, 8.368, 18.624], [1.961, 9.736, 16.647], [7.812, 5.518, 20.556], [7.828, 6.939, 22.519], [1.988, 8.332, 22.503], [1.96, 9.724, 20.545], [3.92, 0.031, 16.586], [3.952, 1.353, 18.588], [5.876, 2.766, 18.634], [5.875, 4.123, 16.667], [3.914, 11.052, 20.55], [3.892, 1.351, 22.516], [5.903, 2.746, 22.505], [5.876, 4.128, 20.547], [3.919, 5.557, 16.633], [3.892, 6.97, 18.617], [5.881, 8.379, 18.603], [5.875, 9.735, 16.566], [3.942, 5.535, 20.595], [3.925, 6.936, 22.527], [5.848, 8.34, 22.499], [5.877, 9.747, 20.566], [0.002, 0.03, 24.475], [7.805, 1.352, 26.481], [1.962, 2.748, 26.476], [1.96, 4.121, 24.467], [0.004, 11.062, 28.465], [0.024, 1.374, 30.373], [1.941, 2.728, 30.404], [1.961, 4.125, 28.473], [0.003, 5.552, 24.507], [0.029, 6.964, 26.484], [1.957, 8.364, 26.503], [1.96, 9.726, 24.526], [7.812, 5.52, 28.437], [7.827, 6.939, 30.405], [1.995, 8.324, 30.384], [1.962, 9.719, 28.425], [3.918, 0.017, 24.504], [3.95, 1.354, 26.487], [5.874, 2.768, 26.499], [5.876, 4.128, 24.527], [3.915, 11.047, 28.446], [3.893, 1.347, 30.409], [5.897, 2.753, 30.369], [5.874, 4.131, 28.411], [3.915, 5.568, 24.483], [3.891, 6.964, 26.49], [5.881, 8.37, 26.499], [5.878, 9.748, 24.486], [3.942, 5.535, 28.472], [3.926, 6.91, 30.428], [5.84, 8.334, 30.397], [5.875, 9.74, 28.461]]}, "run_times": ["r²SCAN+rVV10 relaxation of a strained layer in VASP, 2 runs (32 atoms): 837 to 2,433 s each on 16 vCPUs (AMD EPYC).", "r²SCAN and HSE06 levels of a strained layer in VASP, 2 runs (32 atoms): 1,594 to 2,531 s each on 16 vCPUs (AMD EPYC, Intel Xeon).", "r²SCAN levels of a strained layer, without and with spin–orbit coupling, in VASP, 2 runs (32 atoms): 522 to 694 s each on 16 vCPUs (Intel Xeon).", "r²SCAN relaxation of the superlattice in VASP (128 atoms): 1,601 s on 60 vCPUs (AMD EPYC)."]}